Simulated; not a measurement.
{"formula": "LaAg4In8", "space_group": "I4/mmm", "property": "relaxed structure and formation energy", "method": {"name": "r²SCAN", "program": "dft", "known_error": "On alloys and other crystals with few anions or none in our tests, it missed measured formation enthalpies by 0.05 eV per atom and volumes by 1.5% on average. Its competing phases and elements may have used any of our builds. Put on one zero, their energies agreed within 0.13 meV per atom in nine of ten, but about one magnetic run in fifty ended in another state."}, "notes": ["A learned potential took the relaxation's first steps, and DFT finished it. No distortion of lower symmetry was looked for, except any that an order of spins or orbitals brings, so the crystal may be unstable against one.", "The hull is built from a list of measured and predicted phases of these elements, in the same method. Most of those were relaxed by a learned potential and then loosely by DFT, which in a few left the potential's cell as it was.", "In our tests the cohesive energies of 22 transition metals missed by 0.4 eV per atom on average, and a compound carries its elements' errors in proportion.", "The states at the Fermi level are averaged over about 0.1 eV.", "A label such as In1 counts that element's sites, in the structure's order.", "The formation energy is relative to double hcp La, fcc Ag and tetragonal In.", "Our list of phases has no other structure of this formula, so none was compared."], "structure": {"cell": {"a": 9.979, "c": 5.942}, "sites": [["La", "2a", 0, 0, 0], ["Ag", "8f", 0.25, 0.25, 0.25], ["In", "8i", 0.3458, 0, 0], ["In", "8j", 0.2849, 0.5, 0]], "relaxed_in": "r²SCAN", "before_relaxation": {"source": "a calculated one from the Alexandria database", "space_group": "I4/mmm", "cell": {"a": 10.097, "c": 5.974}, "sites": [["La", "2a", 0, 0, 0], ["Ag", "8f", 0.25, 0.25, 0.25], ["In", "8i", 0.3454, 0, 0], ["In", "8j", 0.2867, 0.5, 0]]}}, "values": {"formation_energy_eV_per_atom": -0.2, "energy_above_hull_meV_per_atom": 36, "cohesive_energy_eV_per_atom": 2.86, "band_gap_eV": 0.0, "states_at_fermi_level_per_eV_per_atom": 0.36, "unenhanced_sommerfeld_coefficient_mJ_per_K2_per_mol_of_atoms": 0.84, "density_g_per_cm3": 8.36, "volume_Å3_per_atom": 22.76, "magnetic_order": "none", "dimensions_of_bonding": 3, "is_polar": false, "nearest_neighbours_Å": {"Ag–In": 2.92, "La–In": 3.45}, "neighbours": {"La": "12 In (4 at 3.45 and 8 at 3.67 Å) and 8 Ag at 3.83 Å", "Ag": "8 In (4 at 2.92 and 4 at 3.06 Å), 2 Ag at 2.97 Å and 2 La at 3.83 Å [icosahedron]", "In1": "4 Ag at 3.06 Å, 9 In (5 at 3.08 to 3.24 and 4 at 3.68 Å) and 1 La at 3.45 Å", "In2": "4 Ag at 2.92 Å, 6 In (2 at 3.04, 2 at 3.23 and 2 at 3.24 Å) and 2 La at 3.67 Å [distorted icosahedron]"}, "lowest_mixture_of_other_formulas": [{"formula": "AgIn2", "space_group": "Fm-3m", "share_of_atoms": 0.462, "formation_energy_eV_per_atom": -0.066, "structure_is_by_analogy": true}, {"formula": "LaAg6In6", "space_group": "Immm", "share_of_atoms": 0.333, "formation_energy_eV_per_atom": -0.247, "structure_is_from": "Alexandria"}, {"formula": "LaIn3", "space_group": "P6_3/mmc", "share_of_atoms": 0.205, "formation_energy_eV_per_atom": -0.598, "structure_is_by_analogy": true}], "energy_above_that_mixture_meV_per_atom": 36}, "notes_on_the_results": {"notes": ["The AgIn₂ in the mixture lies 19 meV per atom below a measured form, which is in space group I4/mcm (COD 1509415).", "No lower state came from starting with parallel spins."]}, "run_times": {"relaxation_and_ground_state": ["The learned potential PET-MAD, first guess at the structure, which DFT may not use (13 atoms): 14 s on 4 vCPUs (Intel Xeon).", "r²SCAN single point, 5 runs (13 atoms): from 11 s (108 k-points, light settings) to 22 s (320 k-points) on 4 vCPUs (AMD EPYC), summing to 83 s.", "r²SCAN relaxation, 2 runs (13 atoms): 11 s (160 k-points, 5 steps) and 13 s (320 k-points, 4 steps) on 16 vCPUs (AMD EPYC).", "r²SCAN single point with band energies (13 atoms, 160 k-points, bands at 84 k-points): 11 s on 16 vCPUs (AMD EPYC).", "Together these used 16 vCPU-minutes."]}}